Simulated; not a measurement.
{"material": "amorphous SiO₂/largely crystalline HfO₂ with an oxide layer of 75% V and 25% Ti", "family": "dipole layers between amorphous silica and largely crystalline hafnia", "design": {"dopant": "V", "codopant": "Ti", "share": 25}, "added_cations_1e14_per_cm2": {"Ti": 1.81, "V": 5.44}, "method": "Learned potentials made this structure. NEP89 quenched the two films, and PET-MAD relaxed them, and then, with every mass set to 25 u, melted the middle of the stack at 5000 K, held it at 3200 K for 4.5 ps, cooled it to 1400 K in 9 ps and then to 100 K, and relaxed it. r²SCAN at 500 eV (PAW, Γ point, dipole correction) then relaxed it for up to 12 steps, towards 0.12 eV/Å. Atoms tagged 0 stayed where the potentials put them, and those tagged 2 moved as one body. The undoped stacks' and crystalline oxides' values were calculated beforehand in the DFT code, with the same PAW files. A threshold shift is the vacuum step of a blank, which is the same stack with a layer of HfO₂, less this stack's.", "check_against_measurements": "This method missed its check: for six elements, differences between mean shifts were 0.32 V off, where 0.25 was allowed and predicting no change gives 0.44. That supports a large change's direction, and not its size. The other quantities are unchecked. Measured with Ti alone, in other stacks: about +0.25 V for 1 nm of its oxide (Maeng et al., Applied Physics Letters 96, 082905, 2010). No measured shift was compared for V.", "limits": "There is no silicon channel, gate metal or fixed charge, and the layer was put at the interface by hand. The potentials have no explicit long-range electrostatics. PET-MAD's energies favour large dipoles more than r²SCAN's do, so it probably exaggerates differences between layers. The slab's free faces can set its gap. The melt's height is fixed by an assumed volume for each oxide, which the added thickness mostly repeats.", "note": "This is one small glass. Its step scatters from glass to glass by 0.6 to 1.2 V, depending on the layer, so only the mean of many is a prediction. A state's shares are as the DFT code divides it among the atoms, and another division would give other shares.", "zero_of_the_shifts": "The blank only adds HfO₂ to HfO₂, which should shift nothing, yet its vacuum step lies 0.26 ± 0.05 V from that of the stack with no layer, for an unknown cause. So the zero of these shifts is unsure by about that much, and those from the blank were mostly more negative than the measured ones. This layer's mean shift is negative from the blank and positive from the stack with no layer, so the calculation doesn't show which way it moves a threshold.", "threshold_shift_of_all_cells_V": {"mean": -0.222, "standard_error": 0.061, "cells": 125, "mean_from_the_stack_with_no_layer": 0.061}, "r2SCAN": {"vacuum_step_hafnia_less_silica_eV": -0.613, "slab_gap_eV": 1.009, "highest_filled_state_shares": {"O": 0.91, "Si": 0.0, "Hf": 0.06, "Ti": 0.0, "V": 0.03}, "lowest_empty_state_shares": {"O": 0.27, "Si": 0.03, "Hf": 0.0, "Ti": 0.0, "V": 0.7}, "threshold_shift_V": -1.031, "largest_force_left_eV_per_angstrom": 0.509, "dopants": {"Ti": {"effective_coordination_number": 3.63, "oxygen_bond_angstrom": 1.807, "share_of_its_oxygens_on_Si": 0.14, "share_of_its_oxygens_on_Hf": 0.29}, "V": {"effective_coordination_number": 4.11, "oxygen_bond_angstrom": 1.733, "share_of_its_oxygens_on_Si": 0.31, "share_of_its_oxygens_on_Hf": 0.46}}, "Si_O_Si_bridges": 41, "oxygens_on_one_Si": 14, "O_O_bonds": 0}, "structure_from_the_learned_potentials": {"cell_angstrom": [10.5, 10.5, 30.0], "elements": "O Si Si O O Si Si O O Si O O Si O O O O O Si O O O O O O O O O Si O O Si O O O Si Si O O O Si O O O Si O O Si O O Si Si Si O Si O O O O Si O O Si Si Si O Si Si O O O O O O Hf O Hf Hf O O O O Hf Hf O Hf O O O O O O Hf Hf O O Hf Hf O O Hf O O Hf Hf O O O O Hf Hf O O Hf O O Hf O O O O O Hf O O Hf O Hf O Hf O O O O Hf O O O Hf O O O O Hf O Ti O V O O O O V O V O O O O V V O Ti O O O O V O O O", "tags": "011101000001011010001111010101010000000011110111101000111001010111011001112211222121221112221211221122122221111211211122121212111222221211221121111111111111111111111111111", "positions_angstrom": [[0.079, 10.281, 7.778], [8.046, 2.889, 11.477], [6.865, 5.498, 10.724], [0.931, 3.794, 9.985], [1.404, 2.57, 7.574], [6.289, 3.058, 9.147], [5.028, 10.358, 7.142], [2.867, 2.865, 5.464], [10.083, 4.404, 7.798], [9.795, 4.608, 6.186], [2.537, 8.238, 8.546], [7.629, 4.457, 11.694], [1.362, 2.436, 5.953], [10.156, 5.27, 11.838], [2.383, 1.205, 10.362], [9.0, 10.304, 5.619], [7.741, 6.738, 10.112], [5.268, 10.115, 8.721], [1.043, 3.939, 8.374], [8.203, 4.44, 5.835], [8.824, 9.114, 9.368], [2.752, 7.685, 17.031], [4.015, 2.673, 11.968], [0.991, 9.372, 10.082], [4.459, 1.349, 6.839], [9.629, 2.81, 11.688], [0.972, 0.906, 5.562], [6.789, 9.168, 10.864], [0.024, 10.211, 6.14], [3.257, 7.93, 14.351], [4.045, 9.175, 6.609], [3.956, 1.631, 10.771], [6.815, 3.069, 7.618], [0.403, 8.743, 5.619], [2.076, 5.134, 7.979], [9.358, 0.05, 8.83], [3.682, 5.298, 8.201], [0.218, 3.483, 5.426], [10.279, 6.094, 5.736], [7.656, 1.917, 5.499], [5.92, 6.805, 17.195], [4.531, 8.133, 10.258], [7.5, 2.418, 10.035], [6.938, 0.268, 20.425], [0.621, 7.326, 6.359], [3.824, 5.587, 9.784], [1.983, 5.901, 18.94], [5.314, 9.538, 10.244], [4.658, 0.194, 11.148], [2.228, 7.192, 6.149], [0.988, 0.387, 10.666], [4.264, 2.882, 6.31], [7.805, 0.562, 6.364], [8.265, 0.832, 7.909], [0.408, 3.779, 11.529], [4.903, 2.292, 9.565], [6.274, 4.65, 9.49], [6.435, 10.212, 6.36], [4.238, 3.925, 7.567], [4.292, 6.671, 10.889], [4.31, 6.599, 7.448], [0.912, 6.937, 10.37], [3.308, 7.849, 7.158], [2.689, 6.644, 13.544], [1.086, 8.063, 9.164], [10.113, 0.957, 9.936], [7.058, 3.302, 6.047], [8.087, 8.269, 10.535], [5.246, 7.996, 16.283], [5.545, 3.432, 5.43], [0.199, 7.421, 7.944], [1.504, 3.54, 12.624], [9.251, 1.074, 17.074], [3.224, 4.146, 17.846], [4.139, 3.891, 23.048], [0.257, 3.894, 24.523], [0.4, 9.154, 20.448], [8.507, 0.565, 18.94], [5.554, 5.646, 22.566], [3.025, 5.641, 22.76], [2.699, 0.39, 24.571], [3.737, 10.207, 16.496], [6.802, 2.14, 24.149], [8.496, 7.138, 19.233], [8.276, 5.642, 22.761], [6.803, 9.14, 24.149], [1.116, 9.744, 14.82], [9.694, 0.468, 20.802], [6.196, 0.756, 14.907], [7.948, 7.39, 24.573], [5.508, 3.894, 24.521], [5.552, 2.144, 22.563], [5.628, 5.74, 20.382], [1.554, 9.139, 24.15], [1.961, 1.799, 18.628], [4.973, 6.443, 18.513], [1.553, 5.64, 24.151], [4.14, 7.392, 23.05], [7.375, 5.166, 19.583], [5.67, 6.165, 11.57], [1.553, 2.14, 24.149], [0.258, 0.394, 24.522], [0.619, 0.217, 12.213], [9.391, 3.891, 23.049], [9.39, 7.393, 23.049], [0.257, 7.396, 24.525], [0.303, 2.145, 22.565], [7.431, 2.586, 19.499], [4.384, 0.404, 20.959], [5.687, 2.021, 20.371], [3.0, 7.5, 19.191], [3.026, 9.14, 22.761], [1.566, 3.861, 20.752], [5.747, 9.178, 20.494], [7.949, 0.39, 24.571], [9.7, 7.356, 20.924], [3.2, 3.182, 13.74], [4.89, 3.888, 20.76], [2.698, 7.388, 24.573], [3.025, 2.143, 22.76], [1.778, 9.187, 18.908], [8.275, 9.142, 22.761], [0.739, 2.131, 20.469], [2.699, 3.89, 24.574], [9.759, 5.499, 18.984], [9.389, 0.392, 23.048], [1.742, 0.381, 20.8], [5.475, 0.771, 16.913], [4.668, 1.489, 18.692], [4.138, 0.392, 23.048], [5.507, 0.396, 24.522], [0.304, 5.646, 22.566], [8.276, 2.142, 22.759], [5.507, 7.394, 24.524], [3.068, 0.235, 19.284], [0.304, 9.144, 22.565], [4.432, 9.174, 19.004], [9.44, 3.94, 20.938], [6.804, 5.64, 24.15], [5.554, 9.144, 22.566], [1.695, 7.529, 20.811], [6.023, 2.686, 16.851], [7.949, 3.89, 24.573], [0.764, 5.672, 20.439], [8.537, 3.896, 17.322], [7.04, 3.979, 16.339], [2.997, 5.211, 14.146], [2.378, 2.975, 17.218], [5.414, 3.233, 14.108], [6.098, 5.521, 16.239], [0.736, 3.394, 16.695], [6.917, 7.544, 20.433], [6.674, 2.16, 14.129], [1.052, 7.036, 13.248], [8.762, 3.883, 19.34], [10.432, 1.741, 14.651], [9.189, 8.001, 11.762], [4.359, 7.329, 20.903], [3.244, 2.568, 15.785], [1.046, 0.57, 13.927], [0.065, 6.901, 11.863], [8.003, 3.027, 14.968], [9.714, 2.488, 16.164], [7.324, 1.883, 12.533], [7.376, 7.32, 17.617], [6.923, 10.444, 17.833], [9.825, 2.448, 19.034], [3.624, 8.544, 15.973], [2.6, 1.215, 13.783], [9.296, 9.093, 19.043], [3.189, 6.774, 12.02]]}, "structure_after_r2SCAN": {"cell_angstrom": [10.5, 10.5, 30.0], "elements": "O Si Si O O Si Si O O Si O O Si O O O O O Si O O O O O O O O O Si O O Si O O O Si Si O O O Si O O O Si O O Si O O Si Si Si O Si O O O O Si O O Si Si Si O Si Si O O O O O O Hf O Hf Hf O O O O Hf Hf O Hf O O O O O O Hf Hf O O Hf Hf O O Hf O O Hf Hf O O O O Hf Hf O O Hf O O Hf O O O O O Hf O O Hf O Hf O Hf O O O O Hf O O O Hf O O O O Hf O Ti O V O O O O V O V O O O O V V O Ti O O O O V O O O", "tags": "011101000001011010001111010101010000000011110111101000111001010111011001112211222121221112221211221122122221111211211122121212111222221211221121111111111111111111111111111", "positions_angstrom": [[0.079, 10.281, 7.778], [7.959, 2.943, 11.566], [6.798, 5.533, 10.726], [0.896, 3.794, 9.979], [1.404, 2.57, 7.574], [6.267, 3.062, 9.156], [5.028, 10.358, 7.142], [2.867, 2.865, 5.464], [10.083, 4.404, 7.798], [9.795, 4.608, 6.186], [2.537, 8.238, 8.546], [7.588, 4.526, 11.7], [1.362, 2.436, 5.953], [10.09, 5.32, 11.8], [2.364, 1.211, 10.336], [9.0, 10.304, 5.619], [7.647, 6.789, 10.11], [5.268, 10.115, 8.721], [1.043, 3.939, 8.374], [8.203, 4.44, 5.835], [8.805, 9.107, 9.332], [2.533, 8.466, 17.01], [3.94, 2.744, 11.914], [0.995, 9.361, 10.101], [4.459, 1.349, 6.839], [9.558, 2.842, 11.691], [0.972, 0.906, 5.562], [6.795, 9.252, 10.877], [0.024, 10.211, 6.14], [3.248, 8.1, 14.298], [4.045, 9.175, 6.609], [3.928, 1.663, 10.755], [6.815, 3.069, 7.618], [0.403, 8.743, 5.619], [2.076, 5.134, 7.979], [9.358, 0.05, 8.83], [3.682, 5.298, 8.201], [0.218, 3.483, 5.426], [10.279, 6.094, 5.736], [7.656, 1.917, 5.499], [5.695, 7.457, 17.125], [4.594, 8.148, 10.191], [7.409, 2.415, 10.134], [6.721, 1.349, 20.629], [0.621, 7.326, 6.359], [3.786, 5.616, 9.782], [1.905, 6.787, 19.007], [5.315, 9.58, 10.249], [4.627, 0.223, 11.147], [2.228, 7.192, 6.149], [0.996, 0.378, 10.675], [4.264, 2.882, 6.31], [7.805, 0.562, 6.364], [8.265, 0.832, 7.909], [0.323, 3.823, 11.505], [4.866, 2.302, 9.532], [6.248, 4.659, 9.486], [6.435, 10.212, 6.36], [4.238, 3.925, 7.567], [4.255, 6.729, 10.863], [4.31, 6.599, 7.448], [0.888, 6.938, 10.352], [3.308, 7.849, 7.158], [2.667, 6.874, 13.477], [1.084, 8.068, 9.16], [10.104, 0.928, 9.966], [7.058, 3.302, 6.047], [8.048, 8.307, 10.518], [5.0, 8.607, 16.202], [5.545, 3.432, 5.43], [0.199, 7.421, 7.944], [1.41, 3.622, 12.612], [8.806, 1.792, 17.141], [2.569, 5.188, 17.182], [3.938, 4.888, 23.005], [0.056, 4.891, 24.479], [0.204, 10.116, 20.413], [8.237, 1.553, 19.126], [5.353, 6.643, 22.522], [2.823, 6.638, 22.717], [2.497, 1.387, 24.527], [3.664, 10.82, 16.218], [6.601, 3.137, 24.105], [8.296, 8.149, 19.148], [8.075, 6.639, 22.717], [6.602, 10.137, 24.105], [1.49, 9.787, 14.842], [9.456, 1.435, 20.8], [6.205, 1.038, 15.127], [7.747, 8.387, 24.529], [5.306, 4.891, 24.477], [5.35, 3.141, 22.52], [5.443, 6.737, 20.378], [1.352, 10.136, 24.106], [1.751, 2.838, 18.54], [4.767, 7.279, 18.492], [1.352, 6.637, 24.107], [3.939, 8.389, 23.006], [7.222, 6.093, 19.723], [5.587, 6.16, 11.583], [1.352, 3.138, 24.105], [0.056, 1.391, 24.478], [0.703, 0.22, 12.248], [9.189, 4.888, 23.005], [9.188, 8.39, 23.005], [0.055, 8.393, 24.481], [0.101, 3.142, 22.521], [7.178, 3.52, 19.452], [4.142, 1.379, 20.89], [5.446, 3.025, 20.344], [2.807, 8.467, 19.162], [2.824, 10.137, 22.717], [1.422, 4.839, 20.742], [5.576, 10.221, 20.338], [7.747, 1.387, 24.528], [9.491, 8.298, 20.87], [3.136, 3.429, 13.667], [4.667, 4.888, 20.72], [2.497, 8.385, 24.53], [2.824, 3.14, 22.716], [1.583, 10.174, 18.864], [8.074, 10.139, 22.717], [0.48, 3.194, 20.446], [2.498, 4.887, 24.53], [9.568, 6.46, 18.91], [9.188, 1.389, 23.004], [1.471, 1.406, 20.746], [5.286, 1.18, 17.116], [4.505, 2.371, 18.605], [3.937, 1.389, 23.004], [5.305, 1.392, 24.478], [0.103, 6.643, 22.522], [8.074, 3.139, 22.715], [5.305, 8.392, 24.48], [2.799, 1.259, 19.269], [0.102, 10.142, 22.521], [4.198, 10.213, 18.834], [9.32, 4.873, 20.877], [6.602, 6.637, 24.106], [5.352, 10.141, 22.522], [1.485, 8.512, 20.755], [5.992, 3.061, 16.647], [7.748, 4.887, 24.529], [0.562, 6.627, 20.413], [8.15, 4.857, 17.396], [6.833, 4.57, 16.289], [2.967, 5.414, 14.002], [1.938, 3.773, 16.946], [5.262, 3.44, 14.08], [5.784, 6.058, 16.29], [0.28, 3.923, 16.318], [6.71, 8.554, 20.321], [6.57, 2.454, 14.333], [0.99, 7.155, 13.206], [8.54, 4.886, 19.243], [10.344, 1.553, 14.712], [9.154, 8.052, 11.734], [4.179, 8.377, 20.823], [2.877, 3.075, 15.696], [1.13, 0.608, 13.948], [0.02, 6.946, 11.829], [7.933, 3.526, 14.94], [9.501, 2.737, 15.861], [7.266, 2.078, 12.75], [7.174, 7.951, 17.52], [6.635, 10.941, 18.312], [9.57, 3.382, 18.984], [3.339, 9.155, 15.793], [2.562, 1.415, 13.803], [9.126, 10.048, 19.036], [3.12, 6.992, 11.931]]}, "run_times": ["melt and quench of 2 cells with the learned potential PET-MAD, 64 runs (171 atoms): 2,806 to 5,474 s each on 4 vCPUs (AMD EPYC, Intel Xeon).", "r²SCAN relaxation, 127 runs (171 atoms): 115 to 875 s each on 16 vCPUs (AMD EPYC, Intel Xeon).", "HSE06 single point, 4 runs (171 atoms): 516 to 1,240 s each on 16 vCPUs (AMD EPYC, Intel Xeon)."]}